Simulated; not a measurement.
{"material": "amorphous Al₇₂B₂₈ oxide", "family": "silicate glasses and oxynitrides", "design": {"base": "Al", "second": "B", "second_percent": 28, "third": null, "third_percent": 0, "fourth": null, "fourth_percent": 0, "nitrogen": 0}, "nominal_atomic_percent": {"Al": 28.8, "B": 11.2, "O": 60.0}, "method": "One cell of this glass, which learned potentials quenched from the melt and DFT then relaxed. One cell's values scatter about the glass's. Springs kept the hot anions from pairing. So fast a quench leaves more disorder than a real glass has, and the composition may really crystallise or unmix. VASP then calculated the cells in r²SCAN+rVV10 at one k-point, without spin. A cell counts as relaxed if no force is over 0.15 eV/Å. A learned potential proposes how the ions follow a strain or a field, and directions in which it slides are pinned. That can leave one cell's modulus a fifth too high. The moduli are Voigt's averages, an upper bound. Neighbours are counted within 1.32 times the cation's usual distance to its three nearest anions, and their means are over the cations. The mean bond length averages each kind of bond's median. The formation energy is from the elements' crystals and molecules, whose runs had their own cutoff and k-meshes, with no correction. The electrons' responses are plain r²SCAN's. The spectrum is of independent electrons on a finer mesh, with the empty bands raised by HSE06's shift. Tauc's line is fitted where α is 30,000 to 200,000 per cm, and no gap is given where it ends well below the cells' lowest transitions. The index is at 633 nm, from ε∞ in a finite field, with that spectrum's dispersion.", "check_against_measurements": {"summary": "Against measurements on dense films and bulk glasses of oxides and oxynitrides, this method's mean error, and its root-mean-square error in a change, were: density 1% low and 5% (45 cases); Young's modulus 18% low and 21% (29 cases); index 1% high and 3% (34 cases); dielectric constant κ 3% low and 37% (76 cases); Tauc gap 13% low and 23% (31 cases, and 1 with no value). Over amorphous materials of all sorts, they were 1% high and 2% for 50 bond lengths, and 1% high and 13% for 53 coordination numbers. No formation energy or thermal conductivity was compared.", "properties": {"density": {"bar": "met", "least_change_taken_as_resolved": "12%"}, "Young's modulus": {"bar": "missed, with an error in a change of 21% (23% among films), against a bar of 11% and 64% for predicting no change", "least_change_taken_as_resolved": "26%"}, "refractive index": {"bar": "missed, with an error in a change of 4.1% among films, against a bar of 3.5% and 19% for predicting no change", "least_change_taken_as_resolved": "7%"}, "dielectric constant κ": {"bar": "missed, with an error in a change of 37% (45% among films), against a bar of 15% and 90% for predicting no change", "least_change_taken_as_resolved": "45%"}, "Tauc gap": {"bar": "missed, with an error in a change of 23%, against a bar of 9% and 39% for predicting no change", "least_change_taken_as_resolved": "26%"}, "mean bond length": {"bar": "missed, with an error in a change of 2.7% among films, against a bar of 2% and 22% for predicting no change", "least_change_taken_as_resolved": "4%"}, "mean coordination number": {"bar": "missed, with an error in a change of 13% (15% among films), against a bar of 10% and 69% for predicting no change", "least_change_taken_as_resolved": "17%"}}}, "atoms_in_the_cell": {"Al": 29, "B": 11, "O": 60}, "density_g_per_cm3": 2.953, "youngs_modulus_gpa": 159.721, "mean_coordination": 4.3, "mean_bond_length_angstrom": 1.732, "formation_energy_ev_per_atom": -3.029, "static_dielectric_constant": 6.796, "refractive_index": 1.643, "tauc_gap_ev": 6.097, "bulk_modulus_gpa": 117.36, "shear_modulus_gpa": 62.726, "electronic_dielectric_constant": 2.663, "hse06_gap_between_levels_at_gamma_ev": 5.829, "failures": [], "structure_from_the_learned_potential": {"cubic_cell_side_angstrom": 10.174, "positions_angstrom": {"Al": [[2.849, 6.835, 3.518], [6.339, 7.369, 6.95], [3.1, 0.973, 5.778], [0.721, 0.322, 0.489], [4.77, 0.873, 3.612], [7.511, 5.325, 5.321], [4.882, 0.499, 0.176], [4.232, 6.074, 9.084], [8.926, 7.586, 0.07], [3.038, 8.456, 0.522], [5.876, 7.596, 3.967], [6.149, 7.597, 0.245], [9.652, 2.899, 0.282], [7.204, 4.748, 0.813], [8.667, 9.18, 7.545], [0.444, 5.009, 5.056], [5.623, 0.293, 6.966], [9.13, 6.104, 7.669], [2.822, 4.293, 7.217], [1.68, 4.242, 2.104], [9.083, 3.633, 3.217], [8.502, 1.114, 2.846], [1.524, 1.488, 3.47], [7.915, 0.21, 0.211], [0.763, 8.722, 2.369], [6.934, 2.564, 8.898], [4.613, 5.368, 2.057], [1.047, 7.6, 5.665], [5.527, 2.954, 5.952]], "B": [[0.837, 2.442, 6.363], [9.471, 9.208, 4.715], [9.673, 1.634, 8.475], [0.257, 5.32, 10.081], [3.886, 8.46, 5.666], [6.279, 3.464, 3.366], [3.985, 2.534, 2.119], [2.395, 7.174, 8.025], [3.891, 3.359, 9.956], [6.556, 9.247, 2.542], [3.623, 1.315, 8.452]], "O": [[7.47, 8.755, 10.008], [10.126, 1.823, 7.139], [9.647, 9.037, 6.068], [7.444, 2.599, 3.241], [8.959, 0.336, 8.668], [6.339, 4.036, 4.794], [8.701, 2.68, 8.93], [7.443, 5.828, 7.054], [2.527, 2.687, 2.478], [4.611, 6.588, 3.377], [1.656, 7.992, 7.319], [4.907, 6.233, 0.571], [9.946, 2.094, 3.351], [8.674, 3.928, 1.408], [0.479, 4.511, 3.294], [0.235, 8.372, 4.045], [9.886, 8.93, 0.905], [9.976, 5.091, 8.819], [5.02, 7.664, 5.713], [1.207, 3.828, 6.422], [4.091, 3.769, 6.261], [3.947, 9.626, 6.36], [0.572, 1.733, 9.498], [2.921, 1.718, 7.415], [6.501, 1.181, 9.925], [3.088, 0.678, 4.041], [7.572, 6.385, 0.34], [0.886, 4.153, 0.506], [5.54, 7.128, 8.512], [1.111, 0.261, 2.276], [4.399, 1.176, 1.793], [3.033, 6.042, 7.482], [1.758, 6.152, 4.748], [4.194, 3.594, 1.103], [6.244, 4.578, 2.393], [8.897, 4.385, 4.857], [4.927, 2.768, 3.298], [2.319, 7.937, 2.115], [6.904, 9.159, 7.04], [9.073, 7.69, 8.409], [2.826, 7.25, 9.367], [6.643, 7.935, 2.259], [4.578, 0.329, 8.491], [2.258, 9.872, 10.123], [5.121, 1.285, 5.414], [9.11, 1.285, 1.066], [10.019, 6.292, 6.182], [4.784, 8.915, 0.532], [2.842, 8.211, 4.85], [7.192, 0.117, 1.974], [6.338, 2.072, 7.311], [7.22, 6.961, 4.843], [0.084, 6.447, 0.589], [1.462, 1.724, 5.349], [8.65, 10.02, 4.074], [6.375, 3.975, 9.67], [3.576, 4.311, 9.038], [3.744, 2.026, 9.661], [2.873, 5.413, 2.336], [5.686, 9.485, 3.629]]}}, "structure_relaxed_by_dft": {"cubic_cell_side_angstrom": 10.153, "positions_angstrom": {"Al": [[2.85, 6.85, 3.504], [6.337, 7.284, 6.832], [3.069, 0.953, 5.753], [0.727, 0.328, 0.466], [4.763, 0.86, 3.592], [7.508, 5.22, 5.416], [4.886, 0.481, 0.183], [4.175, 6.024, 9.014], [8.874, 7.563, 0.077], [3.041, 8.429, 0.525], [5.892, 7.598, 4.032], [6.091, 7.549, 0.004], [9.648, 2.905, 0.263], [7.167, 4.743, 0.798], [8.625, 9.146, 7.537], [0.453, 5.017, 5.017], [5.597, 0.269, 6.947], [9.151, 6.058, 7.664], [2.784, 4.269, 7.193], [1.707, 4.236, 2.116], [9.077, 3.686, 3.155], [8.523, 1.16, 2.838], [1.524, 1.47, 3.444], [7.914, 0.194, 0.236], [0.717, 8.685, 2.342], [6.912, 2.555, 8.887], [4.625, 5.405, 2.034], [1.03, 7.596, 5.642], [5.502, 2.934, 5.966]], "B": [[0.797, 2.416, 6.312], [9.442, 9.222, 4.721], [9.634, 1.629, 8.442], [0.304, 5.313, 10.066], [3.812, 8.46, 5.652], [6.279, 3.463, 3.359], [3.986, 2.534, 2.113], [2.354, 7.163, 8.007], [3.861, 3.345, 9.939], [6.706, 9.215, 2.673], [3.609, 1.307, 8.432]], "O": [[7.419, 8.733, 9.984], [10.055, 1.824, 7.095], [9.624, 9.005, 6.069], [7.46, 2.633, 3.201], [8.916, 0.328, 8.655], [6.332, 3.995, 4.805], [8.675, 2.691, 8.906], [7.482, 5.651, 7.146], [2.53, 2.681, 2.489], [4.627, 6.694, 3.291], [1.625, 7.992, 7.3], [4.884, 6.211, 0.507], [9.971, 2.164, 3.287], [8.659, 3.957, 1.357], [0.475, 4.593, 3.246], [0.165, 8.345, 4.013], [9.839, 8.922, 0.865], [10.085, 5.082, 8.774], [4.925, 7.651, 5.695], [1.202, 3.797, 6.351], [4.126, 3.84, 6.286], [3.89, 9.611, 6.371], [0.578, 1.727, 9.447], [2.914, 1.733, 7.383], [6.501, 1.18, 9.934], [3.081, 0.667, 4.013], [7.51, 6.384, 0.33], [0.914, 4.138, 0.525], [5.513, 7.062, 8.41], [1.077, 0.243, 2.268], [4.39, 1.164, 1.779], [2.975, 6.019, 7.466], [1.783, 6.148, 4.747], [4.177, 3.596, 1.1], [6.232, 4.6, 2.395], [8.888, 4.393, 4.807], [4.943, 2.749, 3.281], [2.282, 7.91, 2.092], [6.87, 9.112, 7.012], [9.027, 7.647, 8.392], [2.808, 7.238, 9.345], [6.979, 7.914, 2.587], [4.575, 0.323, 8.479], [2.279, 9.858, 10.112], [5.072, 1.284, 5.412], [9.116, 1.301, 1.053], [9.989, 6.282, 6.153], [4.802, 8.857, 0.521], [2.764, 8.248, 4.821], [7.245, 0.113, 2.006], [6.324, 2.043, 7.304], [7.084, 6.885, 5.105], [0.056, 6.429, 0.594], [1.423, 1.664, 5.319], [8.663, 10.119, 4.14], [6.324, 3.956, 9.654], [3.52, 4.286, 9.014], [3.731, 2.011, 9.642], [2.905, 5.401, 2.366], [5.693, 9.48, 3.645]]}}, "run_times": ["melt and quench on the learned potential PET-MAD-S 1.6 (with VASP's single points, to correct its pressure), 6 runs (100 atoms): 3,106 to 6,764 s each on 4 vCPUs (AMD EPYC, Intel Xeon).", "r²SCAN+rVV10 relaxation in VASP, 6 runs (100 atoms): 218 to 382 s each on 16 vCPUs (AMD EPYC, Intel Xeon).", "r²SCAN response to a field in VASP, 4 runs (100 atoms): 616 to 1,079 s each on 16 vCPUs (AMD EPYC, Intel Xeon).", "r²SCAN+rVV10 force constants in VASP, 4 runs (100 atoms): 369 to 625 s each on 16 vCPUs (AMD EPYC).", "r²SCAN+rVV10 elastic constants in VASP, 6 runs (100 atoms): 574 to 1,005 s each on 16 vCPUs (AMD EPYC, Intel Xeon).", "HSE06 levels in VASP, 4 runs (100 atoms): 90 to 118 s each on 16 vCPUs (AMD EPYC, Intel Xeon).", "r²SCAN optical spectrum in VASP, 4 runs (100 atoms): 286 to 770 s each on 16 vCPUs (AMD EPYC, Intel Xeon)."]}